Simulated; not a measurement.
{"series": "On α-AlF₃(01-12) at its fivefold site, ZnL₂ hands one L to one Al atom, and leaves with one of the surface's halogen atoms", "what_changes": "the ligand L", "about": "These values are gathered from the members' own records, and the series may have further members that aren't given here. A pair of members is compared in the methods that have both. The methods disagree on it if two put it in opposite orders, each by more than any stated margin, and it's otherwise too close to tell if one is within that margin. Signs are counted likewise. A percentage is null where the mean size is within the margin. Agreement between methods doesn't show that they're right.", "quantities": [{"quantity": "the adsorption energy, in eV", "methods_and_checks": ["A model of a step in thermal atomic layer etching. Materials and reagents are varied systematically, so this pair needn't be a known or workable etch. A star marks what is bound to the surface. Each gas is the one written molecule, though some would condense or form dimers, as those of Al and Ga do strongly. Plane-wave PAW DFT on slabs in the DFT code, with no zero-point terms. A learned potential proposed the structures, r²SCAN+rVV10 converged them, and any other method is a single point on those. This sort missed our check against the temperatures at which chlorosilanes begin to exchange Cl for F on fluoride powders, which tests only an order. Over 14 cases, the path's highest point over the free reagent in r²SCAN+rVV10 put 16 of 22 like pairs (73%) in the measured order, where the mark was 75% and chance gives 50%. No other reagent or sort of surface was tested. Si(CH₃)₄, which doesn't react, lay above SiCl₄ on 5 of the 5 fluorides that have both values, where the mark was 5 of 6. No single step's measured barrier was found. RPBE has no dispersion term, so can put a state that dispersion binds, as it does a large adsorbed molecule, far too high. The methods' agreement is therefore also counted without it. A search with twice the effort and another seed led DFT to a highest saddle or a product over 0.1 eV lower in 8 of 28 repeated cases (by up to 1.19 eV), and to another sort of outcome in 3. On bare oxides alone, it found a lower one in 4 of 7. "], "members": [{"member": "CH₃", "note": "F* + Zn(CH₃)₂ → CH₃* + ZnF(CH₃). The gas is bound as an adduct, by its Zn to the surface's F.", "r²SCAN+rVV10": -1.16, "HSE06-D3(BJ)": -1.06, "rev-vdW-DF2": -0.86, "RPBE": -0.1, "ωB97M-V": -1.09}, {"member": "C₂H₅", "note": "F* + Zn(C₂H₅)₂ → C₂H₅* + ZnF(C₂H₅). The gas is bound as an adduct, by its Zn to the surface's F. Its own record lists a doubt.", "r²SCAN+rVV10": -1.43, "HSE06-D3(BJ)": -1.22, "rev-vdW-DF2": -0.98, "RPBE": 0.47, "ωB97M-V": -1.32}], "agreement": {"margin": 0.03, "all methods but RPBE": {"on_each_member's_sign": {"agree": 2, "disagree": 0}, "on_each_pair's_order": {"agree": 1, "disagree": 0}}, "all methods": {"on_each_member's_sign": {"agree": 1, "disagree": 1}, "on_each_pair's_order": {"agree": 0, "disagree": 1}}, "HSE06-D3(BJ) against r²SCAN+rVV10": {"on_each_member's_sign": {"agree": 2, "disagree": 0}, "on_each_pair's_order": {"agree": 1, "disagree": 0}, "mean_difference": 0.155, "mean_absolute_difference_as_percent_of_the_mean_size": 12.0, "mean_absolute_difference_in_changes_between_members_as_percent_of_their_mean_size": 40.7}, "rev-vdW-DF2 against r²SCAN+rVV10": {"on_each_member's_sign": {"agree": 2, "disagree": 0}, "on_each_pair's_order": {"agree": 1, "disagree": 0}, "mean_difference": 0.375, "mean_absolute_difference_as_percent_of_the_mean_size": 29.0, "mean_absolute_difference_in_changes_between_members_as_percent_of_their_mean_size": 55.6}, "ωB97M-V against r²SCAN+rVV10": {"on_each_member's_sign": {"agree": 2, "disagree": 0}, "on_each_pair's_order": {"agree": 1, "disagree": 0}, "mean_difference": 0.09, "mean_absolute_difference_as_percent_of_the_mean_size": 6.9, "mean_absolute_difference_in_changes_between_members_as_percent_of_their_mean_size": 14.8}, "RPBE against r²SCAN+rVV10": {"on_each_member's_sign": {"agree": 1, "disagree": 1}, "on_each_pair's_order": {"agree": 0, "disagree": 1}, "mean_difference": 1.48, "mean_absolute_difference_as_percent_of_the_mean_size": 114.3, "mean_absolute_difference_in_changes_between_members_as_percent_of_their_mean_size": 311.1}}}, {"quantity": "the reaction energy, in eV", "methods_and_checks": ["A model of a step in thermal atomic layer etching. Materials and reagents are varied systematically, so this pair needn't be a known or workable etch. A star marks what is bound to the surface. Each gas is the one written molecule, though some would condense or form dimers, as those of Al and Ga do strongly. Plane-wave PAW DFT on slabs in the DFT code, with no zero-point terms. A learned potential proposed the structures, r²SCAN+rVV10 converged them, and any other method is a single point on those. This sort missed our check against the temperatures at which chlorosilanes begin to exchange Cl for F on fluoride powders, which tests only an order. Over 14 cases, the path's highest point over the free reagent in r²SCAN+rVV10 put 16 of 22 like pairs (73%) in the measured order, where the mark was 75% and chance gives 50%. No other reagent or sort of surface was tested. Si(CH₃)₄, which doesn't react, lay above SiCl₄ on 5 of the 5 fluorides that have both values, where the mark was 5 of 6. No single step's measured barrier was found. RPBE has no dispersion term, so can put a state that dispersion binds, as it does a large adsorbed molecule, far too high. The methods' agreement is therefore also counted without it. A search with twice the effort and another seed led DFT to a highest saddle or a product over 0.1 eV lower in 8 of 28 repeated cases (by up to 1.19 eV), and to another sort of outcome in 3. On bare oxides alone, it found a lower one in 4 of 7. "], "members": [{"member": "CH₃", "note": "F* + Zn(CH₃)₂ → CH₃* + ZnF(CH₃).", "r²SCAN+rVV10": 1.71, "HSE06-D3(BJ)": 1.69, "rev-vdW-DF2": 1.59, "RPBE": 1.72, "ωB97M-V": 1.67}, {"member": "C₂H₅", "note": "F* + Zn(C₂H₅)₂ → C₂H₅* + ZnF(C₂H₅). The surface after is in the lowest form that was found with the ligand on that atom, and not the path's own. Its own record lists a doubt.", "r²SCAN+rVV10": 1.3, "rev-vdW-DF2": 1.26, "RPBE": 1.65, "HSE06-D3(BJ)": 1.32, "ωB97M-V": 1.29}], "agreement": {"margin": 0.03, "all methods but RPBE": {"on_each_member's_sign": {"agree": 2, "disagree": 0}, "on_each_pair's_order": {"agree": 1, "disagree": 0}}, "all methods": {"on_each_member's_sign": {"agree": 2, "disagree": 0}, "on_each_pair's_order": {"agree": 1, "disagree": 0}}, "HSE06-D3(BJ) against r²SCAN+rVV10": {"on_each_member's_sign": {"agree": 2, "disagree": 0}, "on_each_pair's_order": {"agree": 1, "disagree": 0}, "mean_difference": 0.0, "mean_absolute_difference_as_percent_of_the_mean_size": 1.3, "mean_absolute_difference_in_changes_between_members_as_percent_of_their_mean_size": 9.8}, "rev-vdW-DF2 against r²SCAN+rVV10": {"on_each_member's_sign": {"agree": 2, "disagree": 0}, "on_each_pair's_order": {"agree": 1, "disagree": 0}, "mean_difference": -0.08, "mean_absolute_difference_as_percent_of_the_mean_size": 5.3, "mean_absolute_difference_in_changes_between_members_as_percent_of_their_mean_size": 19.5}, "ωB97M-V against r²SCAN+rVV10": {"on_each_member's_sign": {"agree": 2, "disagree": 0}, "on_each_pair's_order": {"agree": 1, "disagree": 0}, "mean_difference": -0.025, "mean_absolute_difference_as_percent_of_the_mean_size": 1.7, "mean_absolute_difference_in_changes_between_members_as_percent_of_their_mean_size": 7.3}, "RPBE against r²SCAN+rVV10": {"on_each_member's_sign": {"agree": 2, "disagree": 0}, "on_each_pair's_order": {"agree": 1, "disagree": 0}, "mean_difference": 0.18, "mean_absolute_difference_as_percent_of_the_mean_size": 12.0, "mean_absolute_difference_in_changes_between_members_as_percent_of_their_mean_size": 82.9}}}]}